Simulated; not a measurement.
{"formula": "ScNbO4", "space_group": "Cmmm", "property": "relaxed structure and formation energy", "method": {"name": "r²SCAN", "program": "dft", "known_error": "On oxides and halides in our tests, it missed measured formation enthalpies by 0.07 eV per atom and volumes by 1% on average. Its competing phases and elements may have used any of our builds. Put on one zero, their energies agreed within 0.13 meV per atom in nine of ten, but about one magnetic run in fifty ended in another state."}, "notes": ["A learned potential took the relaxation's first steps, and DFT finished it. No distortion of lower symmetry was looked for, except any that an order of spins or orbitals brings, so the crystal may be unstable against one.", "The hull is built from a list of measured and predicted phases of these elements, in the same method. Most of those were relaxed by a learned potential and then loosely by DFT, which in a few left the potential's cell as it was.", "In our tests the cohesive energies of 22 transition metals missed by 0.4 eV per atom on average, and a compound carries its elements' errors in proportion.", "A label such as O1 counts that element's sites, in the structure's order.", "The formation energy is relative to hcp Sc (ferromagnetic in r²SCAN, unlike the real metal; the moments lower that metal by about 40 meV per Sc atom), bcc Nb and O₂ molecules.", "The gap in r²SCAN is typically 20 to 30% too narrow, by our tests."], "structure": {"cell": {"a": 6.654, "b": 6.849, "c": 3.125}, "sites": [["Sc", "2a", 0, 0, 0], ["Nb", "2c", 0.5, 0, 0.5], ["O", "4h", 0.2066, 0, 0.5], ["O", "4i", 0, 0.3132, 0]], "relaxed_in": "r²SCAN", "before_relaxation": {"source": "a calculated one from the Alexandria database", "space_group": "Cmmm", "cell": {"a": 6.737, "b": 6.95, "c": 3.153}, "sites": [["Sc", "2a", 0, 0, 0], ["Nb", "2c", 0.5, 0, 0.5], ["O", "4h", 0.2052, 0, 0.5], ["O", "4i", 0, 0.3122, 0]]}}, "values": {"formation_energy_eV_per_atom": -3.302, "energy_above_hull_meV_per_atom": 58, "cohesive_energy_eV_per_atom": 6.94, "band_gap_eV": 2.58, "gap_is_direct": false, "least_direct_gap_eV": 2.69, "density_g_per_cm3": 4.71, "volume_Å3_per_atom": 11.87, "magnetic_order": "none", "dimensions_of_bonding": 3, "is_polar": false, "nearest_neighbours_Å": {"Nb–O": 1.95, "Sc–O": 2.08}, "neighbours": {"Sc": "6 O (4 at 2.08 and 2 at 2.14 Å) [ScO₆ octahedron, angles 83 to 97°]", "Nb": "6 O (2 at 1.95 and 4 at 2.02 Å) [NbO₆ octahedron, angles 79 to 101°]", "O1": "1 Nb at 1.95 Å and 2 Sc at 2.08 Å", "O2": "2 Nb at 2.02 Å and 1 Sc at 2.14 Å"}, "shortest_distances_of_other_pairs_Å": {"Sc–Sc": 3.13, "Nb–Nb": 3.13, "Sc–Nb": 3.68}, "lowest_mixture_of_other_formulas": [{"formula": "Sc11Nb3O24", "space_group": "P1", "share_of_atoms": 0.576, "formation_energy_eV_per_atom": -3.614, "structure_is_from": "the Materials Project"}, {"formula": "Nb2O5", "space_group": "C2/c", "share_of_atoms": 0.424, "formation_energy_eV_per_atom": -2.889, "structure_is_from": "the Materials Project"}], "energy_above_that_mixture_meV_per_atom": 4}, "measured": ["Measured on ScNbO4 (monoclinic wolframite-type, P2/c): band gap 4.8 eV (powder, UV-vis diffuse reflectance).", "Measured on ScNbO4 (P2/c): optical gap 4.8 eV (from a fit with excitons, not a Tauc plot, at room temperature, by diffuse reflectance, on a powder)."], "notes_on_the_results": {"notes": ["Through its 6 O, Sc shares edges with 2 Sc, and corners with 8 Nb. Through its 6 O, Nb shares edges with 2 Nb, and corners with 8 Sc.", "The crystal lies 58 meV per atom above another structure of this formula, one from the Materials Project in space group P2/c. That structure has a formation energy of −3.360 eV per atom and 11.6 Å³ per atom, and is listed with 12 atoms in its primitive cell. On its own mesh of k-points, that structure's gap is 4.0 eV in r²SCAN. The Materials Project or the COD lists a sample in that space group.", "No moments survive from a start with parallel spins.", "The band gap is indirect, from Γ to the zone-boundary point k = (0, 1, 0). The least direct gap lies at Γ. Here k is in the reciprocal axes of the conventional cell."]}, "run_times": {"relaxation_and_ground_state": ["The learned potential PET-MAD, first guess at the structure, which DFT may not use (6 atoms): 12 s on 4 vCPUs (AMD EPYC).", "r²SCAN single point, 2 runs (6 atoms): 7 s (128 k-points, spin-polarised) and 11 s (512 k-points) on 4 vCPUs (AMD EPYC).", "r²SCAN relaxation (6 atoms, 128 k-points, 6 steps): 9 s on 4 vCPUs (AMD EPYC).", "r²SCAN single point with band energies, 2 runs (6 atoms, 128 k-points): 5 s (bands at 8 k-points) and 8 s (bands at 144 k-points) on 4 vCPUs (AMD EPYC).", "Together these used 3.5 vCPU-minutes."]}}